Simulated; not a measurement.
{"formula": "Zr4CON2", "space_group": "P2/m", "property": "relaxed structure and formation energy", "method": {"name": "r²SCAN", "program": "dft", "known_error": "On compounds other than oxides and halides in our tests, it missed measured formation enthalpies by 0.06 eV per atom and volumes by 1.6% on average. Its competing phases and elements may have used any of our builds. Put on one zero, their energies agreed within 0.13 meV per atom in nine of ten, but about one magnetic run in fifty ended in another state."}, "notes": ["A learned potential took the relaxation's first steps, and DFT finished it. No distortion of lower symmetry was looked for, except any that an order of spins or orbitals brings, so the crystal may be unstable against one.", "The hull is built from a list of measured and predicted phases of these elements, in the same method. Most of those were relaxed by a learned potential and then loosely by DFT, which in a few left the potential's cell as it was.", "In our tests the cohesive energies of 22 transition metals missed by 0.4 eV per atom on average, and a compound carries its elements' errors in proportion.", "The states at the Fermi level are averaged over about 0.1 eV.", "A label such as Zr1 counts that element's sites, in the structure's order.", "The formation energy is relative to ω-Zr (lower in r²SCAN than its usual form), graphite, O₂ molecules and N₂ molecules.", "Our list of phases has no other structure of this formula, so none was compared."], "values": {"formation_energy_eV_per_atom": -1.935, "energy_above_hull_meV_per_atom": 48, "cohesive_energy_eV_per_atom": 7.28, "band_gap_eV": 0.0, "states_at_fermi_level_per_eV_per_atom": 0.28, "unenhanced_sommerfeld_coefficient_mJ_per_K2_per_mol_of_atoms": 0.65, "density_g_per_cm3": 7.08, "volume_Å3_per_atom": 12.34, "magnetic_order": "none", "dimensions_of_bonding": 3, "is_polar": false, "nearest_neighbours_Å": {"Zr–N": 2.24, "Zr–C": 2.29, "Zr–O": 2.36}, "neighbours": {"Zr1": "3 N (2 at 2.24 and 1 at 2.33 Å), 1 C at 2.29 Å and 2 O at 2.38 Å [ZrN₃CO₂ octahedron, angles 87 to 93°]", "Zr2": "3 N (1 at 2.26 and 2 at 2.33 Å), 2 C at 2.30 Å and 1 O at 2.36 Å [ZrN₃C₂O octahedron]", "C": "6 Zr (2 at 2.29 and 4 at 2.30 Å)", "O": "6 Zr (2 at 2.36 and 4 at 2.38 Å)", "N1": "6 Zr (4 at 2.24 and 2 at 2.26 Å)", "N2": "6 Zr at 2.33 Å"}, "shortest_distances_of_other_pairs_Å": {"Zr–Zr": 3.08}, "lowest_mixture_of_other_formulas": [{"formula": "Zr6C3N2", "space_group": "C2/m", "share_of_atoms": 0.458, "formation_energy_eV_per_atom": -1.358, "structure_is_by_analogy": true}, {"formula": "ZrN", "space_group": "P6_3/mmc", "share_of_atoms": 0.333, "formation_energy_eV_per_atom": -1.953, "structure_is_from": "our own calculations"}, {"formula": "ZrO2", "space_group": "P2_1/c", "share_of_atoms": 0.125, "formation_energy_eV_per_atom": -3.742, "structure_is_from": "the Materials Project"}, {"formula": "ZrO", "space_group": "P-62m", "share_of_atoms": 0.083, "formation_energy_eV_per_atom": -2.905, "structure_is_by_analogy": true}], "energy_above_that_mixture_meV_per_atom": 48}, "structure": {"cell": {"a": 5.642, "b": 3.266, "c": 5.681, "beta": 109.38}, "sites": [["Zr", "2m", 0.2624, 0, 0.767], ["Zr", "2n", 0.2527, 0.5, 0.2408], ["C", "1a", 0, 0, 0], ["O", "1f", 0, 0.5, 0.5], ["N", "1e", 0.5, 0.5, 0], ["N", "1g", 0.5, 0, 0.5]], "relaxed_in": "r²SCAN", "before_relaxation": {"source": "a calculated one from the Alexandria database", "space_group": "P2/m", "cell": {"a": 5.692, "b": 3.279, "c": 5.723, "beta": 109.44}, "sites": [["Zr", "2m", 0.2618, 0, 0.7663], ["Zr", "2n", 0.2538, 0.5, 0.2407], ["C", "1a", 0, 0, 0], ["O", "1f", 0, 0.5, 0.5], ["N", "1e", 0.5, 0.5, 0], ["N", "1g", 0.5, 0, 0.5]]}}, "notes_on_the_results": {"notes": ["Through its 1 C, 2 O and 3 N, Zr1 shares edges with 12 Zr, and corners with 6 Zr (Zr–N/C/O–Zr 180°). Through its 2 C, 1 O and 3 N, Zr2 shares edges with 12 Zr, and corners with 6 Zr (Zr–N/C/O–Zr 180°).", "The ZrN in the mixture lies 16 meV per atom below a measured form, which is in space group Fm-3m (COD 1538058).", "No lower state came from starting with parallel spins.", "Its electrons could fill whole bands, but these overlap the next by at least 1.26 eV."]}, "run_times": {"relaxation_and_ground_state": ["The learned potential PET-MAD, first guess at the structure, which DFT may not use (8 atoms): 10 s on 4 vCPUs (Intel Xeon).", "r²SCAN single point, 4 runs (8 atoms): from 9 s (96 k-points, spin-polarised) to 18 s (336 k-points, spin-polarised, light settings) on 4 vCPUs (AMD EPYC), summing to 52 s.", "r²SCAN single point (8 atoms, 864 k-points): 8 s on 16 vCPUs (AMD EPYC).", "r²SCAN relaxation, 2 runs (8 atoms): 9 s (384 k-points, 6 steps) and 11 s (864 k-points, 4 steps) on 16 vCPUs (AMD EPYC).", "r²SCAN single point with band energies (8 atoms, 420 k-points, bands at 540 k-points): 10 s on 16 vCPUs (AMD EPYC).", "Together these used 14 vCPU-minutes."]}}